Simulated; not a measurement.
{"material": "amorphous SiO₂/largely crystalline HfO₂ with an oxide layer of 75% Mo and 25% Sc", "family": "dipole layers between amorphous silica and largely crystalline hafnia", "design": {"dopant": "Sc", "codopant": "Mo", "share": 75}, "added_cations_1e14_per_cm2": {"Mo": 5.44, "Sc": 1.81}, "method": "Learned potentials made this structure. NEP89 quenched the two films, and PET-MAD relaxed them, and then, with every mass set to 25 u, melted the middle of the stack at 5000 K, held it at 3200 K for 4.5 ps, cooled it to 1400 K in 9 ps and then to 100 K, and relaxed it. r²SCAN at 500 eV (PAW, Γ point, dipole correction) then relaxed it for up to 12 steps, towards 0.12 eV/Å. Atoms tagged 0 stayed where the potentials put them, and those tagged 2 moved as one body. The undoped stacks' and crystalline oxides' values were calculated beforehand in the DFT code, with the same PAW files. A threshold shift is the vacuum step of a blank, which is the same stack with a layer of HfO₂, less this stack's.", "check_against_measurements": "This method missed its check: for six elements, differences between mean shifts were 0.32 V off, where 0.25 was allowed and predicting no change gives 0.44. That supports a large change's direction, and not its size. The other quantities are unchecked. No measured shift was compared for Mo. Measured with Sc alone, in other stacks: −0.05 V for a whole film of its oxide, with fixed charge taken out (Adachi et al., ECS Transactions 11(4), 157, 2007).", "limits": "There is no silicon channel, gate metal or fixed charge, and the layer was put at the interface by hand. The potentials have no explicit long-range electrostatics. PET-MAD's energies favour large dipoles more than r²SCAN's do, so it probably exaggerates differences between layers. The slab's free faces can set its gap. The melt's height is fixed by an assumed volume for each oxide, which the added thickness mostly repeats.", "note": "This is one small glass. Its step scatters from glass to glass by 0.6 to 1.2 V, depending on the layer, so only the mean of many is a prediction. A state's shares are as the DFT code divides it among the atoms, and another division would give other shares.", "zero_of_the_shifts": "The blank only adds HfO₂ to HfO₂, which should shift nothing, yet its vacuum step lies 0.26 ± 0.05 V from that of the stack with no layer, for an unknown cause. So the zero of these shifts is unsure by about that much, and those from the blank were mostly more negative than the measured ones. This layer's mean shift is negative from the blank and positive from the stack with no layer, so the calculation doesn't show which way it moves a threshold.", "threshold_shift_of_all_cells_V": {"mean": -0.142, "standard_error": 0.07, "cells": 127, "mean_from_the_stack_with_no_layer": 0.121}, "r2SCAN": {"vacuum_step_hafnia_less_silica_eV": -1.281, "slab_gap_eV": 2.443, "highest_filled_state_shares": {"O": 0.95, "Si": 0.0, "Hf": 0.04, "Mo": 0.0, "Sc": 0.0}, "lowest_empty_state_shares": {"O": 0.38, "Si": 0.01, "Hf": 0.03, "Mo": 0.58, "Sc": 0.0}, "threshold_shift_V": -0.396, "largest_force_left_eV_per_angstrom": 0.08, "dopants": {"Mo": {"effective_coordination_number": 3.84, "oxygen_bond_angstrom": 1.78, "share_of_its_oxygens_on_Si": 0.17, "share_of_its_oxygens_on_Hf": 0.62}, "Sc": {"effective_coordination_number": 4.51, "oxygen_bond_angstrom": 2.048, "share_of_its_oxygens_on_Si": 0.2, "share_of_its_oxygens_on_Hf": 0.6}}, "Si_O_Si_bridges": 42, "oxygens_on_one_Si": 12, "O_O_bonds": 0}, "structure_from_the_learned_potentials": {"cell_angstrom": [10.5, 10.5, 30.0], "elements": "O O O O Si O O Si Si Si O O Si O O O O Si Si O O O O O Si Si O Si O O O O O Si Si Si O Si Si Si Si O O O O O O Si O O O O O O O O O O Si Si Si O O Si O O Si O O O Si O O O Hf O O Hf O O O Hf O O Hf O Hf Hf O O O O Hf Hf Hf O O O Hf Hf O O O O O O O Hf Hf Hf Hf O O Hf Hf O O O O Hf O O Hf Hf O Hf O Hf O O O Hf O O O O O O Hf O O O O O Mo Mo Sc O Mo O O O O O O O O O O O O Mo Sc O O O O Mo O Mo O O O", "tags": "01001011111001110110111010011010100000000111001001101010000100000110111021211212122221222112111221122222221111111222111112112112121212122222121111111111111111111111111111111", "positions_angstrom": [[6.782, 2.084, 7.305], [10.283, 2.532, 12.153], [2.41, 1.189, 8.103], [6.141, 0.869, 5.066], [10.417, 6.77, 11.33], [6.708, 7.78, 6.334], [4.16, 7.666, 11.554], [2.802, 7.518, 12.446], [9.593, 4.76, 9.415], [9.482, 8.963, 18.366], [2.156, 1.551, 10.553], [4.824, 8.987, 5.187], [7.979, 6.825, 6.752], [4.484, 2.019, 11.588], [4.934, 5.848, 9.934], [9.416, 7.778, 10.513], [10.348, 5.186, 7.988], [2.597, 0.387, 9.498], [8.147, 7.24, 9.598], [9.706, 1.882, 7.708], [2.389, 8.943, 13.183], [7.929, 1.568, 11.858], [8.231, 5.616, 9.678], [5.014, 4.557, 7.503], [5.16, 0.792, 10.765], [10.426, 5.354, 6.372], [1.465, 5.712, 5.92], [9.257, 2.069, 11.04], [1.973, 9.413, 9.232], [2.702, 5.34, 8.198], [9.157, 3.283, 9.905], [10.083, 3.88, 5.816], [6.38, 1.124, 13.87], [9.359, 0.531, 8.542], [7.016, 2.098, 5.693], [4.957, 0.007, 5.794], [5.346, 5.989, 5.244], [6.513, 0.741, 8.163], [1.21, 9.049, 7.826], [5.143, 7.518, 5.854], [9.977, 2.309, 6.162], [6.664, 7.753, 10.017], [5.61, 2.227, 16.352], [0.153, 5.309, 10.576], [9.336, 6.486, 5.877], [7.905, 10.429, 8.181], [4.068, 10.436, 9.969], [2.366, 6.455, 7.071], [0.948, 1.643, 5.827], [5.946, 10.306, 11.75], [6.17, 1.307, 9.617], [7.331, 5.355, 6.941], [10.136, 8.26, 14.216], [8.602, 1.874, 5.353], [3.758, 3.53, 9.615], [1.222, 7.476, 7.616], [6.362, 3.542, 5.292], [3.753, 7.246, 6.717], [2.174, 0.802, 6.507], [5.558, 6.983, 11.006], [5.979, 4.816, 6.222], [10.334, 9.829, 8.101], [5.356, 10.391, 7.392], [4.13, 4.898, 8.819], [1.809, 9.721, 6.478], [1.435, 7.255, 11.562], [3.17, 2.803, 10.952], [3.577, 0.885, 5.686], [9.613, 0.788, 10.106], [5.074, 5.447, 15.429], [7.19, 0.354, 12.634], [8.545, 7.534, 8.072], [7.68, 5.603, 23.108], [8.087, 0.649, 15.714], [2.428, 6.722, 23.404], [8.27, 10.142, 18.43], [4.042, 6.659, 19.255], [9.43, 1.47, 23.406], [6.329, 9.306, 20.384], [7.678, 8.129, 22.916], [9.456, 5.009, 17.571], [4.178, 4.138, 24.504], [4.17, 2.882, 22.921], [5.929, 8.095, 24.867], [2.428, 1.473, 23.406], [0.996, 4.19, 19.455], [5.93, 6.721, 23.399], [4.178, 9.388, 24.502], [2.431, 5.288, 24.934], [3.684, 9.151, 18.768], [1.122, 4.352, 14.44], [0.675, 8.129, 22.918], [7.701, 7.806, 20.748], [8.135, 7.6, 13.457], [7.676, 0.418, 20.363], [5.932, 5.287, 24.928], [0.676, 2.879, 22.923], [0.424, 9.284, 18.985], [2.887, 4.888, 14.886], [5.93, 1.471, 23.404], [9.429, 2.843, 24.876], [2.426, 8.095, 24.874], [5.928, 0.035, 24.931], [2.43, 0.037, 24.932], [4.178, 0.356, 23.112], [7.678, 2.879, 22.92], [5.785, 4.137, 20.998], [9.77, 5.594, 19.528], [2.484, 5.407, 18.732], [7.686, 3.474, 20.896], [4.163, 8.164, 20.601], [6.146, 6.967, 17.6], [2.599, 5.291, 16.811], [0.678, 9.384, 24.503], [7.679, 9.383, 24.501], [9.43, 0.034, 24.932], [5.896, 9.934, 17.001], [8.82, 7.579, 18.948], [5.804, 6.937, 21.176], [3.782, 9.484, 16.793], [9.617, 6.892, 21.281], [7.679, 0.354, 23.114], [0.52, 2.73, 20.803], [4.344, 2.701, 20.79], [9.428, 8.092, 24.87], [0.747, 8.2, 20.757], [0.95, 6.746, 19.284], [7.68, 4.137, 24.501], [7.694, 5.478, 19.926], [9.428, 5.286, 24.93], [9.298, 1.627, 21.311], [0.679, 4.136, 24.507], [2.325, 9.659, 20.747], [5.928, 2.846, 24.872], [9.58, 4.194, 21.005], [0.679, 0.352, 23.113], [0.681, 5.601, 23.114], [2.428, 2.846, 24.878], [9.431, 6.72, 23.401], [4.17, 8.131, 22.918], [2.466, 7.159, 21.305], [4.178, 5.605, 23.113], [3.909, 0.38, 15.247], [8.334, 3.267, 15.594], [2.376, 0.33, 19.221], [4.968, 1.766, 14.882], [5.656, 5.408, 19.438], [3.942, 3.155, 14.401], [5.897, 6.9, 15.892], [3.89, 4.077, 19.36], [2.329, 0.307, 17.443], [4.578, 8.044, 15.553], [7.667, 2.228, 19.424], [2.038, 8.628, 16.009], [6.027, 1.532, 21.302], [9.334, 8.845, 16.741], [2.425, 2.091, 21.332], [8.985, 9.414, 20.862], [6.696, 4.428, 17.561], [8.048, 9.522, 12.949], [3.889, 1.24, 19.385], [1.12, 9.161, 14.549], [0.654, 4.164, 12.583], [6.55, 6.855, 12.355], [9.583, 6.334, 12.653], [0.906, 1.335, 19.364], [0.756, 0.293, 14.656], [8.06, 4.655, 16.494], [2.969, 6.396, 13.587], [7.629, 9.782, 16.521], [7.665, 6.067, 15.226], [7.158, 8.42, 15.202], [2.471, 3.825, 11.941]]}, "structure_after_r2SCAN": {"cell_angstrom": [10.5, 10.5, 30.0], "elements": "O O O O Si O O Si Si Si O O Si O O O O Si Si O O O O O Si Si O Si O O O O O Si Si Si O Si Si Si Si O O O O O O Si O O O O O O O O O O Si Si Si O O Si O O Si O O O Si O O O Hf O O Hf O O O Hf O O Hf O Hf Hf O O O O Hf Hf Hf O O O Hf Hf O O O O O O O Hf Hf Hf Hf O O Hf Hf O O O O Hf O O Hf Hf O Hf O Hf O O O Hf O O O O O O Hf O O O O O Mo Mo Sc O Mo O O O O O O O O O O O O Mo Sc O O O O Mo O Mo O O O", "tags": "01001011111001110110111010011010100000000111001001101010000100000110111021211212122221222112111221122222221111111222111112112112121212122222121111111111111111111111111111111", "positions_angstrom": [[6.782, 2.084, 7.305], [10.291, 2.557, 12.15], [2.41, 1.189, 8.103], [6.141, 0.869, 5.066], [10.546, 6.729, 11.274], [6.708, 7.78, 6.334], [4.265, 7.704, 11.494], [2.883, 7.558, 12.33], [9.622, 4.753, 9.402], [9.812, 9.019, 18.133], [2.137, 1.576, 10.55], [4.824, 8.987, 5.187], [7.979, 6.825, 6.752], [4.469, 2.034, 11.593], [4.972, 5.844, 9.905], [9.404, 7.731, 10.612], [10.348, 5.186, 7.988], [2.582, 0.402, 9.507], [8.174, 7.229, 9.6], [9.706, 1.882, 7.708], [2.484, 8.998, 13.041], [7.929, 1.616, 11.736], [8.265, 5.61, 9.69], [5.014, 4.557, 7.503], [5.143, 0.808, 10.768], [10.426, 5.354, 6.372], [1.465, 5.712, 5.92], [9.305, 2.09, 11.009], [1.968, 9.423, 9.229], [2.702, 5.34, 8.198], [9.185, 3.285, 9.876], [10.083, 3.88, 5.816], [6.535, 1.203, 13.791], [9.359, 0.531, 8.542], [7.016, 2.098, 5.693], [4.957, 0.007, 5.794], [5.346, 5.989, 5.244], [6.513, 0.741, 8.163], [1.21, 9.049, 7.826], [5.143, 7.518, 5.854], [9.977, 2.309, 6.162], [6.691, 7.773, 9.949], [5.699, 2.174, 16.309], [0.24, 5.3, 10.489], [9.336, 6.486, 5.877], [7.905, 10.429, 8.181], [4.042, 10.443, 9.999], [2.366, 6.455, 7.071], [0.948, 1.643, 5.827], [5.956, 10.333, 11.741], [6.136, 1.314, 9.603], [7.331, 5.355, 6.941], [10.29, 8.307, 13.966], [8.602, 1.874, 5.353], [3.745, 3.551, 9.636], [1.222, 7.476, 7.616], [6.362, 3.542, 5.292], [3.753, 7.246, 6.717], [2.174, 0.802, 6.507], [5.631, 6.978, 10.955], [5.979, 4.816, 6.222], [10.334, 9.829, 8.101], [5.356, 10.391, 7.392], [4.13, 4.898, 8.819], [1.809, 9.721, 6.478], [1.544, 7.289, 11.409], [3.15, 2.824, 10.97], [3.577, 0.885, 5.686], [9.673, 0.796, 10.094], [5.277, 5.401, 15.151], [7.256, 0.387, 12.536], [8.545, 7.534, 8.072], [8.026, 5.667, 22.877], [8.354, 0.607, 15.422], [2.774, 6.786, 23.174], [8.579, 10.174, 18.19], [4.38, 6.686, 19.07], [9.776, 1.534, 23.175], [6.646, 9.352, 20.145], [8.024, 8.193, 22.685], [9.793, 5.087, 17.33], [4.524, 4.202, 24.274], [4.516, 2.946, 22.691], [6.274, 8.158, 24.637], [2.774, 1.537, 23.175], [1.324, 4.238, 19.233], [6.276, 6.784, 23.169], [4.523, 9.451, 24.272], [2.777, 5.352, 24.704], [4.02, 9.151, 18.539], [1.226, 4.377, 14.47], [1.021, 8.192, 22.688], [8.036, 7.86, 20.519], [8.348, 7.63, 13.259], [7.996, 0.469, 20.112], [6.277, 5.35, 24.697], [1.022, 2.943, 22.693], [0.751, 9.34, 18.767], [3.037, 4.89, 14.728], [6.275, 1.535, 23.174], [9.775, 2.907, 24.645], [2.772, 8.159, 24.643], [6.274, 0.099, 24.7], [2.775, 0.101, 24.701], [4.524, 0.42, 22.882], [8.024, 2.943, 22.69], [6.122, 4.174, 20.757], [10.102, 5.64, 19.296], [2.814, 5.455, 18.547], [8.027, 3.526, 20.664], [4.518, 8.212, 20.38], [6.367, 6.902, 17.335], [2.914, 5.37, 16.635], [1.024, 9.448, 24.272], [8.025, 9.447, 24.27], [9.775, 0.097, 24.702], [6.196, 9.899, 16.76], [9.139, 7.637, 18.71], [6.156, 6.979, 20.953], [4.057, 9.4, 16.566], [9.95, 6.952, 21.046], [8.025, 0.418, 22.883], [0.858, 2.777, 20.572], [4.68, 2.738, 20.554], [9.774, 8.156, 24.64], [1.097, 8.25, 20.531], [1.28, 6.802, 19.068], [8.026, 4.201, 24.27], [8.027, 5.51, 19.67], [9.773, 5.35, 24.699], [9.642, 1.682, 21.071], [1.025, 4.199, 24.276], [2.676, 9.707, 20.522], [6.273, 2.91, 24.642], [9.918, 4.248, 20.777], [1.025, 0.416, 22.882], [1.026, 5.665, 22.883], [2.773, 2.91, 24.647], [9.776, 6.784, 23.17], [4.516, 8.195, 22.688], [2.807, 7.201, 21.081], [4.523, 5.669, 22.882], [4.112, 0.301, 15.034], [8.771, 3.257, 15.376], [2.711, 0.352, 18.979], [5.099, 1.762, 14.802], [5.987, 5.439, 19.2], [4.036, 3.12, 14.324], [6.156, 6.816, 15.622], [4.219, 4.106, 19.134], [2.68, 0.299, 17.2], [4.896, 8.029, 15.266], [8.014, 2.284, 19.184], [2.27, 8.554, 15.847], [6.371, 1.581, 21.066], [9.7, 8.912, 16.508], [2.766, 2.162, 21.108], [9.296, 9.478, 20.627], [7.054, 4.394, 17.266], [8.141, 9.565, 12.782], [4.216, 1.266, 19.159], [1.278, 9.163, 14.457], [0.63, 4.199, 12.651], [6.675, 6.841, 12.261], [9.824, 6.202, 12.634], [1.269, 1.392, 19.122], [0.96, 0.296, 14.622], [8.43, 4.656, 16.238], [3.009, 6.432, 13.466], [7.925, 9.764, 16.285], [7.924, 6.023, 14.957], [7.473, 8.378, 15.012], [2.462, 3.847, 11.974]]}, "run_times": ["melt and quench of 2 cells with the learned potential PET-MAD, 64 runs (173 atoms): 3,276 to 6,754 s each on 4 vCPUs (AMD EPYC).", "r²SCAN relaxation, 128 runs (173 atoms): 110 to 1,056 s each on 16 vCPUs (AMD EPYC, Intel Xeon).", "HSE06 single point, 4 runs (173 atoms): 512 to 878 s each on 16 vCPUs (AMD EPYC, Intel Xeon)."]}